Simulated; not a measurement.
{"title": "A matched pair for the selective deposition of HfO₂: Hf(NEtMe)₄, with hexyne as the inhibitor, on W(110) and on Si₃N₄", "precursor": "Hf(NEtMe)₄ [tetrakis(ethylmethylamido)hafnium]", "inhibitor": "hexyne [3-hexyne]", "co-reactant": "H₂O [water]", "series": ["Selective deposition: each precursor, after hexyne [3-hexyne], on two surfaces. The first is bare W(110), and the second is amorphous Si₃N₄ with 4.3 NH₂ and 4.3 NH per nm²", "Selective deposition: Hf(NEtMe)₄ [tetrakis(ethylmethylamido)hafnium], after each inhibitor, on two surfaces. The first is bare W(110), and the second is amorphous Si₃N₄ with 4.3 NH₂ and 4.3 NH per nm²"], "method": "Plane-wave PAW DFT, on periodic slabs. Learned potentials quenched any glass and proposed the poses and paths, and r²SCAN+rVV10 refined the lowest, so it gives the structures, bond lengths and charges. The other functionals' energies are single points on those structures, with hybrids only where the slab has a gap. A lower pose or path may exist, and only a few sorts of first reaction were searched. On a layer those were up to three sorts at what is left of the surface, and one attack on the inhibitor.", "known_errors": "Such calculations failed our test of whether they predict a measured selectivity. A kinetic rule, which we fixed beforehand, turned their energies into a call of growth on one surface, on the other, or with no selectivity. It was right for 22 of 50 published cases (44%), where always saying “no selectivity” is right for 25. Of the 25 selective cases it got 6 and had 3 backwards, and it called 9 of the other 25 selective. Where all the functionals agreed it was right for 19 of 38. On 24 further cases it got 11, as does that same guess. This tests the slabs, the energies and that rule together, and says nothing of any one energy's accuracy. The simpler comparisons of rates that are given here weren't tested themselves, and neither they nor the methods' agreement should be read as a forecast of whether or where a film grows. Each surface is one small, ideal patch, which is taken to stay as it is. A rate is that of the most reactive site that was found, however scarce, so a face with few such sites can seem as reactive as one with many. Steps, grain boundaries, dirt, later reactions, the precursor's decomposition in the gas and the growth of nuclei are left out, so a ratio of first steps' rates isn't a film's selectivity. This method's transition states missed our check against measurements: r²SCAN+rVV10 put 18 of 19, mostly of small molecules on silicon and metals, lower against the gas than experiments do, and was off by 0.38 eV on average (76% of their mean size, or 3.7 decades in a rate at 250 °C), and rev-vdW-DF2 by 0.30 eV (59%). A second check judged r²SCAN+rVV10's mean errors by pass marks that we fixed beforehand. Its measurements are mostly of small molecules, and its desorptions mostly of weakly bound ones, near 200 K. The 55 free-energy barriers to desorption from metals were 22% off, mostly too high, which passes, but is no better than guessing one value for all (rev-vdW-DF2 was 30% off, mostly too low, and misses). Without Au and Ag r²SCAN+rVV10's error is 32%, which would miss. The 31 on bare oxides and graphite were 18% off, which passes (rev-vdW-DF2 was 29% off, and misses). The 20 prefactors of desorption were 1.5 decades off, mostly too high, which only just passes, but is no better than guessing one value for all. The 16 free-energy barriers to a first reaction on metals were 26% off, mostly too low, which misses (rev-vdW-DF2 was 26% off, mostly too low, and misses). The 14 free-energy barriers to a layer's decomposition on metals were 51% off, mostly too high, which misses, and is no better than guessing one value for all (rev-vdW-DF2 was 50% off, and misses). The worst was four times too high, in a perfect layer that left its fragments no free site, and 3 more layers gave no value. The 10 chances that a precursor reacts at a collision were 4.2 decades off, too high in 8, which misses, and is no better than guessing one value for all (rev-vdW-DF2 was 4.0 decades off, too high in 8, and misses). About half of those references are our estimates from the dose that saturates a face, whereas the calculation is for its best site. The 12 chances that H₂ or CH₄ reacts at a collision with a metal were 1.6 decades off, too high in 12, which passes (rev-vdW-DF2 was 1.0 decades off, too high in 10, and passes). The 43 full layers' densities were 27% off, which misses. On metals the outcome was right for 42 of 43 molecules that react on heating, and 18 of 27 that leave whole, which misses. Another 5 of its slowest cases hadn't ended. No rate was checked for a precursor of Mo, Ru or Hf, on a native oxide, or for any precursor on a layer. The Si₃N₄ slab isn't in its lowest form. The values here count from the slab as it was prepared, unless they say otherwise.", "definitions": "Energies are electronic ones, in eV, with no zero-point term. A binding energy, a top and a reaction energy count from the surface and the molecule apart, and are negative where they lie lower. A reaction's top is its highest saddle, or what stands in for one, and its products may lie higher still. Its barrier is that top above the whole molecule's bound state, as it's given. No barrier was searched between that state and the gas or a path's start, so the desorption barrier is taken as the binding's size. A reaction's values are those of the site where its path was followed, and its product may lie lower at another. A table of the fastest reaction's rates takes each method's own fastest at each temperature. But on a layer each reaction's way in from the gas was followed too, and gives the top where it's the harder step. A layer's loss counts from the intact layer, with any co-reactant apart. It's that of one of the better-held molecules, so a weaker one may go sooner, and the last ones later. A method that has no value for it is given r²SCAN+rVV10's in the fates. Those and the uptakes are a freshly dosed layer's, before any co-reactant. A star marks what is bound to the surface, and ·H a molecule or ligand that has taken up a hydrogen.", "rates": {"about": "Rates are by transition-state theory, from each named method's energies on r²SCAN+rVV10's structures, with a value for each temperature. The spread is the range of the methods' logarithms. rev-vdW-DF2 and optB88-vdW are close kin, so their agreement shows little. Gases are ideal, with their translation, rigid rotation, symmetry number and spin. Calculated vibrations are r²SCAN+rVV10's harmonic ones, of the whole molecule and of the surface's light atoms that it engages. A small imaginary one counts as real, and any under 50 cm⁻¹ is raised to that. Estimated vibrations come from a rule of ours, which turns a gas's rigid motions into soft vibrations and is fitted to calculated ones, so their prefactors are only typical ones. On 919 calculated states, most of them outside that fit, it misses the free energy's thermal part by 12% on average (about 13-fold in a rate at 280 °C), and by far more with bulky ligands, so it's shifted to match a like calculated state where there is one. For a bulky precursor that is bonded or reacting on an insulator's layer, that shift instead comes from fits of ours to how tightly its structure is held, made on about 4,000 calculated states. With each face left out in turn, they miss those states' thermal part by 5% on average (about threefold in a rate at 250 °C). They're less sure in the most crowded states, and at a top that is no saddle. On a conductor's layer the same fits are used, and are less sure, since they were made on insulators. They're corrected there by half of their mean miss on the clean face, for that precursor or else for others. Every site is taken to cover 0.2 nm², to match the calculated one, to ignore its neighbours and to trap each molecule that strikes it while it's empty. Desorption follows from that by detailed balance. “At once” marks a constant over kT/h, about 10¹³ s⁻¹, where this theory fails and no spread is given. A reaction's rate is how fast an unreacted site is converted for good, if that were its only reaction. A product can fall back until its by-product leaves, or until a further step uses it up, which is assumed to take a second. Only the time that a site spends unreacted is counted, so a rate can exceed that step's. A layer's group that leaves as a molecule counts as lost only once it's in the gas. An H atom that splits off an arriving molecule on a metal is assumed not to return. The rate includes the wait for a molecule, so it can't exceed the collisions, and methods that all reach that limit may still differ on the barrier. Tunnelling, other conformers and a weakly bound molecule's free gliding are left out, so the spread isn't the whole error. These are single steps on an ideal face, and not rates of growth.", "celsius": [150, 250, 350], "pressures_Pa": {"precursor": 10, "inhibitor": 100, "co-reactant": 100}}, "surfaces": {"W(110)": {"is": "bare W(110)", "work_function_eV": {"r²SCAN+rVV10": 4.99}}, "Si₃N₄": {"is": "amorphous Si₃N₄ with 4.3 NH₂ and 4.3 NH per nm²", "note": "This is one patch of 1.2 nm² of one glass, whose sites differ from each other and from other patches'. Its top has tetrahedra that share an edge, which may be unusually reactive.", "slab's_band_edges_from_the_vacuum_eV": {"r²SCAN+rVV10": {"highest_filled": -4.53, "lowest_empty": -0.76}, "HSE06-D3(BJ)": {"highest_filled": -5.15, "lowest_empty": -0.75}}}}, "precursor_on_the_clean_surfaces": {"W(110)": {"cell": "1.13 nm², 64 atoms before the gas, 3×3 k-points and 510 eV", "doubts": ["Some of these results are doubtful; see the notes after them."], "whole_molecule": {"held_by": "3 bonds between its Hf and the face's W and 3 bonds between its N and the face's W", "shortest_distances_Å": {"its Hf to the face's W": 3.0, "its N to the face's W": 2.31}, "its_most_stretched_bond": "Hf–N, by 7%", "bader_charge_of_the_bound_molecule_e": -0.41, "binding_energy_eV": {"r²SCAN+rVV10": -3.84, "rev-vdW-DF2": -3.23, "optB88-vdW": -3.2, "spread": "0.64 eV (17%)"}, "vibrations": "calculated", "desorption": {"log10_prefactor_per_second_at_250_C": 23.9, "log10_rate_constant_per_second": {"r²SCAN+rVV10": [-21.7, -12.9, -7.0], "rev-vdW-DF2": [-14.5, -7.1, -2.2], "optB88-vdW": [-14.1, -6.8, -1.9], "spread": [7.6, 6.1, 5.1]}}}, "fastest_reaction_by_r²SCAN+rVV10_at_250_C": {"equation": "Hf(NEtMe)₄ → C₁₂H₃₁HfN₄* + H*, by C–H scission", "doubts": ["Some of these results are doubtful; see the notes after them."], "sort": "scission of one of its C–H bonds", "lengths_at_its_top_Å": {"C–H, parting": 1.49}, "bader_charge_of_the_gas's_atoms_at_its_end_e": -1.27, "barrier_eV": {"r²SCAN+rVV10": 0.43, "rev-vdW-DF2": 0.41, "optB88-vdW": 0.48, "spread": "0.07 eV (16%)"}, "top_eV": {"r²SCAN+rVV10": -3.41, "rev-vdW-DF2": -2.83, "optB88-vdW": -2.72, "spread": "0.69 eV (20%)"}, "reaction_energy_eV": {"r²SCAN+rVV10": -4.76, "rev-vdW-DF2": -4.0, "optB88-vdW": -3.85, "spread": "0.91 eV (19%)"}, "vibrations": "calculated", "log10_prefactor_per_second_at_250_C": 12.9, "notes_on_the_results": {"doubts": ["On its path the molecule comes near its periodic image, so the values include that contact."]}}, "log10_rate_of_the_fastest_reaction_per_site_per_second": {"r²SCAN+rVV10": [4.1, 4.1, 4.0], "rev-vdW-DF2": [4.1, 4.1, 4.0], "optB88-vdW": [4.1, 4.1, 4.0], "spread": [0.0, 0.0, 0.0]}, "other_reactions": [{"equation": "Hf(NEtMe)₄ → Hf(NEtMe)₃* + NEtMe*", "doubts": ["Some of these results are doubtful; see the notes after them."], "r²SCAN+rVV10": {"reaction_energy_eV": -3.97}, "notes_on_the_results": {"doubts": ["At 250 °C its product mostly falls back.", "On its path the molecule comes near its periodic image, so the values include that contact.", "Its reaction energy is that of a lower form of the product, to which no way was calculated."]}}], "notes_on_the_results": {"doubts": ["The bound molecule comes within 2.4 Å of its periodic image, so its energy includes that contact."]}}, "Si₃N₄": {"cell": "2.33 nm², 210 atoms before the gas, 1×1 k-points and 510 eV", "whole_molecule": {"held_by": "1 bond between its Hf and the face's N and 1 hydrogen bond between its N and the face's H", "shortest_distances_Å": {"its Hf to the face's N": 2.6, "its N to the face's H": 2.13}, "bader_charge_of_the_bound_molecule_e": -0.02, "binding_energy_eV": {"r²SCAN+rVV10": -1.25, "rev-vdW-DF2": -0.99, "optB88-vdW": -1.36, "HSE06-D3(BJ)": -1.36, "ωB97M-V": -1.38, "spread": "0.39 eV (31%)"}, "vibrations": "calculated", "desorption": {"log10_prefactor_per_second_at_250_C": 21.3, "log10_rate_constant_per_second": {"r²SCAN+rVV10": [7.7, 10.4, 12.1], "rev-vdW-DF2": [10.9, 12.9, "at once"], "optB88-vdW": [6.4, 9.3, 11.2], "HSE06-D3(BJ)": [6.4, 9.3, 11.2], "ωB97M-V": [6.2, 9.1, 11.1], "spread": [4.7, 3.8, null]}}}, "fastest_reaction_by_r²SCAN+rVV10_at_250_C": {"equation": "N–H* + Hf(NEtMe)₄ → N–Hf(NEtMe)₃* + HNEtMe", "sort": "exchange of its NEtMe with the face's N–H", "lengths_at_its_top_Å": {"N–H, parting": 1.29, "H–N, forming": 1.33, "Hf–N, forming": 2.39}, "barrier_eV": {"r²SCAN+rVV10": 0.48, "rev-vdW-DF2": 0.4, "optB88-vdW": 0.41, "HSE06-D3(BJ)": 0.46, "ωB97M-V": 0.57, "spread": "0.17 eV (35%)"}, "top_eV": {"r²SCAN+rVV10": -0.77, "rev-vdW-DF2": -0.58, "optB88-vdW": -0.95, "HSE06-D3(BJ)": -0.9, "ωB97M-V": -0.81, "spread": "0.37 eV (48%)"}, "reaction_energy_with_the_by_product_in_the_gas_eV": {"r²SCAN+rVV10": -0.68, "rev-vdW-DF2": -0.57, "optB88-vdW": -0.83, "HSE06-D3(BJ)": -0.92, "ωB97M-V": -0.81, "spread": "0.35 eV (51%)"}, "the_same_with_the_product_settled_to_a_lower_form_which_the_rates_do_not_use_eV": {"r²SCAN+rVV10": -0.99, "rev-vdW-DF2": -0.86, "optB88-vdW": -1.12, "HSE06-D3(BJ)": -1.21, "ωB97M-V": -1.11, "spread": "0.35 eV (35%)"}, "desorption_barrier_of_the_by_product_eV": {"r²SCAN+rVV10": 0.59, "rev-vdW-DF2": 0.47, "optB88-vdW": 0.63, "HSE06-D3(BJ)": 0.5, "ωB97M-V": 0.66, "spread": "0.19 eV (32%)"}, "vibrations": "calculated", "log10_prefactor_per_second_at_250_C": 12.5}, "log10_rate_of_the_fastest_reaction_per_site_per_second": {"r²SCAN+rVV10": [3.8, 2.3, 1.2], "rev-vdW-DF2": [1.9, 0.6, -0.3], "optB88-vdW": [4.1, 3.8, 2.7], "HSE06-D3(BJ)": [4.1, 3.5, 2.3], "ωB97M-V": [4.0, 2.7, 1.5], "spread": [2.2, 3.2, 3.0]}, "other_reactions": [{"equation": "Hf(NEtMe)₄ → HfC₁₂H₃₂N₄*, with new covalent bonds, with further changes of bonds", "doubts": ["Some of these results are doubtful; see the notes after them."], "r²SCAN+rVV10": {"reaction_energy_eV": -2.15}, "notes_on_the_results": {"doubts": ["Bonds other than its own changed too, and the energies include that.", "Its reaction energy is that of a lower form of the product, to which no way was calculated."]}}]}}, "inhibitor_on_the_clean_surfaces": {"W(110)": {"cell": "1.13 nm², 64 atoms before the gas, 3×3 k-points and 510 eV", "whole_molecule": {"held_by": "6 bonds between its C and the face's W", "shortest_distances_Å": {"its C to the face's W": 2.14}, "its_most_stretched_bond": "C–C, by 18%", "bader_charge_of_the_bound_molecule_e": -1.23, "binding_energy_eV": {"r²SCAN+rVV10": -5.03, "rev-vdW-DF2": -4.49, "optB88-vdW": -4.3, "spread": "0.73 eV (15%)"}, "vibrations": "calculated", "desorption": {"log10_prefactor_per_second_at_250_C": 19.1, "log10_rate_constant_per_second": {"r²SCAN+rVV10": [-40.7, -29.2, -21.5], "rev-vdW-DF2": [-34.2, -24.0, -17.1], "optB88-vdW": [-31.9, -22.2, -15.6], "spread": [8.8, 7.0, 5.9]}}}, "fastest_reaction_by_r²SCAN+rVV10_at_250_C": {"equation": "hexyne → C₆H₉* + H*, by C–H scission", "doubts": ["Some of these results are doubtful; see the notes after them."], "sort": "scission of one of its C–H bonds", "lengths_at_its_top_Å": {"C–H, parting": 1.64}, "bader_charge_of_the_gas's_atoms_at_its_end_e": -1.89, "barrier_eV": {"r²SCAN+rVV10": 0.53, "rev-vdW-DF2": 0.49, "optB88-vdW": 0.55, "spread": "0.06 eV (11%)"}, "top_eV": {"r²SCAN+rVV10": -4.5, "rev-vdW-DF2": -3.99, "optB88-vdW": -3.75, "spread": "0.75 eV (17%)"}, "reaction_energy_eV": {"r²SCAN+rVV10": -5.15, "rev-vdW-DF2": -4.57, "optB88-vdW": -4.35, "spread": "0.80 eV (16%)"}, "vibrations": "calculated", "log10_prefactor_per_second_at_250_C": 13.4, "notes_on_the_results": {"doubts": ["By r²SCAN+rVV10 at 250 °C its H could return within a second, so its rate holds only if that H is carried off.", "Its reaction energy is that of a lower form of the product, to which no way was calculated."]}}, "log10_rate_of_the_fastest_reaction_per_site_per_second": {"r²SCAN+rVV10": [5.5, 5.4, 5.4], "rev-vdW-DF2": [5.5, 5.4, 5.4], "optB88-vdW": [5.5, 5.4, 5.4], "spread": [0.0, 0.0, 0.0]}}, "Si₃N₄": {"cell": "1.16 nm², 105 atoms before the gas, 1×1 k-points and 510 eV", "whole_molecule": {"held_by": "no bond or hydrogen bond, going by distances", "shortest_distances_Å": {"its C to the face's H": 2.4}, "bader_charge_of_the_bound_molecule_e": 0.0, "binding_energy_eV": {"r²SCAN+rVV10": -0.74, "rev-vdW-DF2": -0.69, "optB88-vdW": -0.89, "HSE06-D3(BJ)": -0.83, "ωB97M-V": -0.82, "spread": "0.20 eV (27%)"}, "vibrations": "calculated", "desorption": {"log10_prefactor_per_second_at_250_C": 16.9, "log10_rate_constant_per_second": {"r²SCAN+rVV10": [9.3, 10.7, 11.7], "rev-vdW-DF2": [9.9, 11.2, 12.1], "optB88-vdW": [7.5, 9.3, 10.5], "HSE06-D3(BJ)": [8.3, 9.9, 11.0], "ωB97M-V": [8.4, 10.0, 11.1], "spread": [2.4, 1.9, 1.6]}}}, "fastest_reaction_by_r²SCAN+rVV10_at_250_C": {"equation": "N–H* + hexyne → N–(hexyne·H)*", "doubts": ["Some of these results are doubtful; see the notes after them."], "sort": "addition of the face's N–H across its C≡C bond", "lengths_at_its_top_Å": {"N–H, parting": 1.05, "H–C, forming": 1.93, "C–N, forming": 1.87}, "bader_charge_of_the_gas's_atoms_at_its_end_e": 0.39, "barrier_eV": {"r²SCAN+rVV10": 1.89, "rev-vdW-DF2": 1.79, "optB88-vdW": 1.88, "HSE06-D3(BJ)": 1.98, "ωB97M-V": 2.16, "spread": "0.37 eV (20%)"}, "top_eV": {"r²SCAN+rVV10": 1.15, "rev-vdW-DF2": 1.1, "optB88-vdW": 0.99, "HSE06-D3(BJ)": 1.15, "ωB97M-V": 1.34, "spread": "0.35 eV (30%)"}, "reaction_energy_eV": {"r²SCAN+rVV10": -1.73, "rev-vdW-DF2": -1.67, "optB88-vdW": -1.76, "HSE06-D3(BJ)": -1.84, "ωB97M-V": -1.67, "spread": "0.17 eV (10%)"}, "vibrations": "calculated", "log10_prefactor_per_second_at_250_C": 11.1, "notes_on_the_results": {"doubts": ["Its reaction energy is that of a lower form of the product, to which no way was calculated."]}}, "log10_rate_of_the_fastest_reaction_per_site_per_second": {"r²SCAN+rVV10": [-15.0, -12.3, -10.4], "rev-vdW-DF2": [-14.4, -11.8, -10.0], "optB88-vdW": [-13.1, -10.7, -9.0], "HSE06-D3(BJ)": [-15.0, -12.3, -10.4], "ωB97M-V": [-17.3, -14.0, -11.8], "spread": [4.2, 3.3, 2.8]}, "other_reactions": [{"equation": "hexyne → C₆H₁₀*, with new covalent bonds", "doubts": ["Some of these results are doubtful; see the notes after them."], "r²SCAN+rVV10": {"reaction_energy_eV": -1.77}, "notes_on_the_results": {"doubts": ["Bonds changed as its surface was relaxed, so that may differ from its description.", "Its reaction energy is that of a lower form of the product, to which no way was calculated."]}}]}}, "inhibitor_layers": {"W(110)": {"form": "a layer of C₆H₉ from hexyne, held by C–W bonds (hexyne → C₆H₉* + ½ H₂)", "molecules_in_the_cell": 5, "molecules_per_nm2": 3.4, "height_Å": 4.8, "bonds_to_the_face": {"C–W": {"for_each_molecule": 7.0, "mean_Å": 2.26}}, "share_of_the_face_hidden_from_above": 0.96, "widest_opening_from_above_Å": 1.0, "widest_opening_with_one_missing_Å": 3.5, "energy_of_adding_the_first_eV": {"r²SCAN+rVV10": -4.07, "rev-vdW-DF2": -3.72, "optB88-vdW": -3.58, "spread": "0.49 eV (12%)"}, "loss_by_H₂O": {"equation": "C₆H₉* + H₂O → hexyne + OH*", "doubts": ["Some of these results are doubtful; see the notes after them."], "top_eV": {"rev-vdW-DF2": -0.11, "optB88-vdW": -0.09}, "note": "In r²SCAN+rVV10 its top is crossed far faster than this, and the rate is set by the escape of what leaves.", "reaction_energy_with_the_by_product_adsorbed_eV": {"rev-vdW-DF2": -1.01, "optB88-vdW": -1.09}, "reaction_energy_with_the_by_product_in_the_gas_eV": {"r²SCAN+rVV10": 2.38, "rev-vdW-DF2": 2.11, "optB88-vdW": 1.95, "spread": "0.43 eV (18%)"}, "vibrations": "calculated", "log10_rate_per_molecule_per_second": {"rev-vdW-DF2": [-16.5, -11.5, -8.2], "optB88-vdW": [-15.2, -10.1, -7.0]}, "notes_on_the_results": {"doubts": ["The layer is crowded, in that its weakest molecule gains 1.1 eV less than a lone one in r²SCAN+rVV10. Any one molecule's loss can relieve that, so a fast loss may only thin the layer."]}}}, "Si₃N₄": {"no_layer": "No layer was built, since by r²SCAN+rVV10 the whole molecule leaves within a second even at 100 °C, and no reaction that was found would leave a lasting product within an hour at 1 kPa and up to 400 °C."}}, "precursor_on_a_full_layer": {"W(110)": {"cell": "1.48 nm², with 159 atoms in the slab and its layer, 2×2 k-points and a cutoff of 510 eV", "not_searched": ["No attack on the inhibitor was searched, since none of the usual sorts suits it and this precursor."], "whole_molecule": {"held_by": "no bond or hydrogen bond, going by distances", "shortest_distances_Å": {"its H to an inhibitor's H": 2.15}, "height_of_its_Hf_above_the_undisturbed_layer's_highest_heavy_atom_Å": 3.6, "bader_charge_of_the_bound_molecule_e": 0.01, "binding_energy_eV": {"r²SCAN+rVV10": -0.85, "rev-vdW-DF2": -0.72, "optB88-vdW": -1.06, "spread": "0.34 eV (40%)"}, "vibrations": "estimated", "desorption": {"log10_rate_constant_per_second": {"r²SCAN+rVV10": [11.7, "at once", "at once"], "rev-vdW-DF2": ["at once", "at once", "at once"], "optB88-vdW": [9.1, 11.3, 12.7]}}}, "fastest_reaction_by_r²SCAN+rVV10_at_250_C": {"equation": "Hf(NEtMe)₄ → C₁₂H₃₁HfN₄* + H*, by C–H scission", "doubts": ["Some of these results are doubtful; see the notes after them."], "sort": "scission of one of its C–H bonds", "lengths_at_its_top_Å": {"C–H, parting": 1.59}, "barrier_eV": {"r²SCAN+rVV10": 2.08, "rev-vdW-DF2": 2.19, "optB88-vdW": 2.23, "spread": "0.15 eV (7%)"}, "reaction_energy_eV": {"r²SCAN+rVV10": 0.44, "rev-vdW-DF2": 0.74, "optB88-vdW": 0.39, "spread": "0.35 eV (80%)"}, "vibrations": "estimated", "log10_prefactor_per_second_at_250_C": 11.8, "notes_on_the_results": {"doubts": ["By r²SCAN+rVV10 at 250 °C its H could return within a second, so its rate holds only if that H is carried off."]}}, "log10_rate_of_the_fastest_reaction_per_site_per_second": {"r²SCAN+rVV10": [-18.1, -15.6, -13.8], "rev-vdW-DF2": [-20.8, -17.8, -15.7], "optB88-vdW": [-17.3, -14.9, -13.3], "spread": [3.5, 2.9, 2.4]}}}, "precursor_on_a_layer_with_one_molecule_missing": {"W(110)": {"cell": "1.48 nm², with 144 atoms in the slab and its layer, 2×2 k-points and a cutoff of 510 eV", "not_searched": ["No attack on the inhibitor was searched, since none of the usual sorts suits it and this precursor."], "whole_molecule": {"held_by": "no bond or hydrogen bond, going by distances", "shortest_distances_Å": {"its H to the face's W": 2.97}, "height_of_its_Hf_above_the_undisturbed_layer's_highest_heavy_atom_Å": 3.0, "bader_charge_of_the_bound_molecule_e": -0.02, "binding_energy_eV": {"r²SCAN+rVV10": -1.0, "rev-vdW-DF2": -0.85, "optB88-vdW": -1.23, "spread": "0.38 eV (38%)"}, "vibrations": "estimated", "desorption": {"log10_prefactor_per_second_at_250_C": 20.4, "log10_rate_constant_per_second": {"r²SCAN+rVV10": [9.8, 11.9, "at once"], "rev-vdW-DF2": [11.7, "at once", "at once"], "optB88-vdW": [7.1, 9.7, 11.4], "spread": [4.6, null, null]}}}, "fastest_reaction_by_r²SCAN+rVV10_at_250_C": {"equation": "Hf(NEtMe)₄ → C₁₂H₃₁HfN₄* + H*, by C–H scission", "doubts": ["Some of these results are doubtful; see the notes after them."], "sort": "scission of one of its C–H bonds", "lengths_at_its_top_Å": {"C–H, parting": 1.52}, "barrier_eV": {"r²SCAN+rVV10": 0.72, "rev-vdW-DF2": 0.82, "optB88-vdW": 0.93, "spread": "0.21 eV (29%)"}, "reaction_energy_eV": {"r²SCAN+rVV10": -1.55, "rev-vdW-DF2": -1.23, "optB88-vdW": -1.52, "spread": "0.32 eV (21%)"}, "vibrations": "estimated", "log10_prefactor_per_second_at_250_C": 13.2, "notes_on_the_results": {"doubts": ["By r²SCAN+rVV10 at 250 °C its H could return within a second, so its rate holds only if that H is carried off."]}}, "log10_rate_of_the_fastest_reaction_per_site_per_second": {"r²SCAN+rVV10": [1.2, 0.3, -0.3], "rev-vdW-DF2": [-1.8, -2.1, -2.3], "optB88-vdW": [1.5, 0.5, -0.1], "spread": [3.3, 2.6, 2.2]}}}, "comparison": {"about": "These are calculated steps on ideal slabs, and no forecast of whether or where a film grows, even where the methods agree. A rule that we built on such steps called 22 of 50 published cases of selective deposition rightly (44%), where always saying “no selectivity” gets 25. What follows comes from the same states as the rates above. The precursor's uptake is how often an empty site gains it for at least a second. Where the bound molecule stays that long, every collision is assumed to count, less any that a calculated saddle before that state turns back. Otherwise it's the collisions times the chance of its likeliest reaction that leaves its central atom there. It has a range where a product can fall back or carry that atom off, or where the whole molecule, if it ignored its neighbours, would fill most sites but leaves within a second, as the further step that uses that state up takes a second or no time. Where r²SCAN+rVV10 has a by-product leave within that second, its calculated exit is the further step, and gives no range. By our own criterion the inhibitor stays where a lone molecule takes the layer's form within 100 s at 100 Pa, and then can't return to the gas within a second. A form that loses an H to a metal, or an acidic one to a bare metallic nitride's N or a metal's adsorbed O (whose hop to the metal is assumed), stays instead unless it's over 0.2 eV uphill in free energy, with that H adsorbed or gone as H₂ at 0.1 Pa, and always where we lack the H's energy. The layer is then taken to be complete, unless heat removes one of its molecules, or takes one over the top of a scission on a metal (other than a β hydrogen's), within a second, which may only thin it, and the precursor then has no rate. Nor has it where a form that wouldn't last crosses such a top, or loses one of two fragments other than H, sooner than it returns to the gas. Otherwise, where no form stays the surface is taken to be clean, though a few molecules may still break there, and where only another form does, whose layer wasn't calculated, the precursor has no rate. A layer is full by our own cut-off on what a further molecule gains, and a missing molecule's site is as it was before the inhibitor came. Further bonds, cross-links and reactions of a molecule's leftover ligands are left out, and only a few sorts of loss were searched. A form that has given off a by-product is assumed not to return, though on a hydroxylated oxide it might, by taking a neighbouring OH's proton.", "the_inhibitor's_fate": {"W(110)": {"note": "These leave out its decomposition, which has no calculated rate.", "r²SCAN+rVV10": ["stays unless it decomposes", "stays unless it decomposes", "stays unless it decomposes"], "rev-vdW-DF2": ["stays unless it decomposes", "stays unless it decomposes", "stays unless it decomposes"], "optB88-vdW": ["stays unless it decomposes", "stays unless it decomposes", "stays unless it decomposes"]}, "Si₃N₄": {"r²SCAN+rVV10": ["reacts too slowly to stay", "reacts too slowly to stay", "reacts too slowly to stay"], "rev-vdW-DF2": ["reacts too slowly to stay", "reacts too slowly to stay", "reacts too slowly to stay"], "optB88-vdW": ["reacts too slowly to stay", "reacts too slowly to stay", "reacts too slowly to stay"], "HSE06-D3(BJ)": ["reacts too slowly to stay", "reacts too slowly to stay", "reacts too slowly to stay"], "ωB97M-V": ["reacts too slowly to stay", "reacts too slowly to stay", "reacts too slowly to stay"]}}, "log10_of_the_precursor's_uptake_on_W(110)_over_that_on_Si₃N₄": {"without the inhibitor": {"r²SCAN+rVV10": [0.3, 1.7, 2.8], "rev-vdW-DF2": [2.2, 3.5, 4.3], "optB88-vdW": [0.0, 0.3, 1.3], "spread": [2.2, 3.2, 3.0]}}, "at_250_C": {"the inhibitor": "By r²SCAN+rVV10, on W(110) the inhibitor stays unless it decomposes, and on Si₃N₄ it reacts too slowly to stay. On W(110) no rate is given for the layer's loss by heat.", "without the inhibitor": "By r²SCAN+rVV10, on W(110) the precursor binds by 3.8 eV and stays, and is assumed to be taken up at every collision, which is an upper limit, as any barrier on its way in is left out. On Si₃N₄ the precursor is taken up by reacting (N–H* + Hf(NEtMe)₄ → N–Hf(NEtMe)₃* + HNEtMe), at about 10^2 s⁻¹. Its calculated uptake is at least tenfold faster on W(110) by r²SCAN+rVV10 and rev-vdW-DF2, but within tenfold on the two by optB88-vdW. It's over 1 s⁻¹ on both by all 3 methods."}}, "run_times": {"about": "Measured hours of all the calculations that this pair draws on, most of which other records share. A card is a GPU.", "programs": ["dft", "dft", "PET-MAD-S 1.6.0", "dft-python", "simple-dftd3 1.7"], "r²SCAN+rVV10": {"core_hours": 1382.16}, "rev-vdW-DF2": {"core_hours": 112.46}, "optB88-vdW": {"core_hours": 102.74}, "HSE06-D3(BJ)": {"core_hours": 14.88, "card_hours": 0.08}, "ωB97M-V": {"core_hours": 2.99, "card_hours": 0.31}, "searches, and other runs": {"core_hours": 357.23, "card_hours": 0.16}}}